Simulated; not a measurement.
{"guest": "Nb", "face": "RuAl(110)", "about": "Nb in place of Al, from the face inwards. That bears on whether it gathers at the face of a growing film of RuAl, or is buried in it. The face was cut from the crystal with a = 2.99 Å, with Al and Ru outermost. In r²SCAN+rVV10 a thinner clean slab has a lower magnetic state, which isn't used.", "method": "Plane-wave PAW DFT in VASP 6.6.1, with its usual datasets at 450 eV. rev-vdW-DF2 made the structures, from the proposals of the learned potential PET-MAD. RPBE, BEEF-vdW and r²SCAN+rVV10 are single points on those, with all lengths scaled to each one's own lattice. The face is an ideal one, in a small cell with no other defect, and energies are electronic unless they say otherwise. The slab is Al36Ru36, 10.6 Å thick with its lowest 24 atoms held, in a cell of 0.76 nm² by 24.1 Å. Its k-mesh is 3×3 for structures and 4×4 shifted for energies, which are extrapolated from a Gaussian smearing of 0.2 eV, and have a dipole correction. The slab's runs have no spin, and each state was tested for a magnet from one start in rev-vdW-DF2. Against rev-vdW-DF2's, lengths are +1.0% in RPBE, +0.6% in BEEF-vdW, -0.4% in r²SCAN+rVV10. The guest is counted from solid Nb, and the atom that it replaces from solid Al, which needn't be in equilibrium with this compound.", "search": "One Al atom was replaced in each of 3 of its planes. At each site, PET-MAD relaxed 32 starts up to 1.5 Å off the site, and DFT the lowest one or two that stayed within 2.4 Å of it and left the other atoms on theirs. Any structure in which whole planes of the film had slid was set aside, even if lower, since these values are for the unfaulted film. The guest may be lower between the atoms, on top of the face, or where a neighbour has filled the site, none of which is sought here, and nor is any barrier.", "known_errors": ["Our check against measurements, mostly quoted ones, had only lone atoms in pure metals, with no halogen and only two on a lattice site. It added the interstitials' zero-point energies. For the deepest H's energy against the enthalpy of solution in the bulk, in 14 cases (H), rev-vdW-DF2 was off by a mean 0.11 eV (24% of their mean size), and by 21% in the changes between them, which met our mark. The first figure is 42% in RPBE, 52% in BEEF-vdW and 23% in r²SCAN+rVV10. For the face's state against the deepest, beside the enthalpy of segregation, in 15 cases (C, S, Si and H), rev-vdW-DF2 was off by a mean 0.29 eV (23% of their mean size), and by 56% in the changes between them, which missed our mark. The first figure is 25% in RPBE, 25% in BEEF-vdW and 30% in r²SCAN+rVV10. Those on a lattice site were off by 0.70 eV (50%) and 0.75 eV (79%), against measurements that we had marked beforehand as weak.", "In random samples, the differences between a case's states and tops moved by a mean 0.01 eV (1% of their mean size) and at most 0.10 eV, in 174 cases, with two more k-points each way in rev-vdW-DF2. Lone atoms' formation energies then moved by a mean 0.01 eV (1% of their mean size) and at most 0.14 eV, in 171 cases. The Bader charges' grid wasn't tested.", "Our DFT code, a second code with its own datasets, differed on the energies between states and tops by a mean 0.02 eV (1% of their mean size) and at most 0.14 eV, in 122 cases, and in r²SCAN+rVV10 by a mean 0.02 eV (1% of their mean size) and at most 0.15 eV, in 122 cases. It didn't repeat the formation energies.", "On lattice sites, a larger slab moved those differences in rev-vdW-DF2 by a mean 0.11 eV (13% of their mean size) and at most 0.53 eV, in 18 cases, and the formation energies by a mean 0.09 eV (5% of their mean size) and at most 0.59 eV, in 20 cases.", "Between the atoms, a larger slab moved those differences in rev-vdW-DF2 by a mean 0.08 eV (4% of their mean size) and at most 0.37 eV, in 9 cases, and the formation energies by a mean 0.05 eV (4% of their mean size) and at most 0.20 eV, in 9 cases.", "With three times the starts, on the same potential, 1 of 119 states and 1 of 15 tops were new or over 0.05 eV lower."], "sites": [{"site_under_the_outermost_atoms_Å": 0.0, "the_guest_lies": "in the site", "formation_energy_eV": {"rev-vdW-DF2": 0.13, "RPBE": 0.12, "BEEF-vdW": 0.2, "r²SCAN+rVV10": 0.11, "range": "0.09 eV, 64% of their mean size", "signs": "agree"}, "energy_over_that_at_4.2_Å_eV": {"rev-vdW-DF2": 0.32, "RPBE": 0.31, "BEEF-vdW": 0.31, "r²SCAN+rVV10": 0.33, "range": "0.02 eV, 6% of their mean size", "signs": "agree"}, "in_rev-vdW-DF2": {"move_off_the_site_Å": 0.04, "height_over_the_clean_face's_outermost_atoms_Å": 0.04, "nearest_neighbours_Å": {"Ru": [2.6, 2.6, 2.6, 2.6, 2.61, 2.61], "Al": [3.02, 3.02, 3.03, 3.03]}, "bader_charge_e": 1.01, "largest_move_of_a_film_atom_Å": 0.08, "it_and_its_neighbours_Å": "Nb 0.00 0.00 0.04; Ru 1.47 2.14 -0.02; Ru -1.47 -2.14 -0.02; Ru -0.50 1.41 -2.09; Ru 0.50 -1.41 -2.09; Ru 2.50 -0.73 -0.02; Ru -2.50 0.73 -0.02; Al -1.02 2.84 0.07; Al 1.02 -2.84 0.07; Al 2.00 0.70 -2.12; Al -2.00 -0.70 -2.12"}}, {"site_under_the_outermost_atoms_Å": 2.1, "the_guest_lies": "in the site", "formation_energy_eV": {"rev-vdW-DF2": -0.24, "RPBE": -0.24, "BEEF-vdW": -0.17, "r²SCAN+rVV10": -0.29, "range": "0.12 eV, 51% of their mean size", "signs": "agree"}, "energy_over_that_at_4.2_Å_eV": {"rev-vdW-DF2": -0.06, "RPBE": -0.06, "BEEF-vdW": -0.06, "r²SCAN+rVV10": -0.06, "range": "0.00 eV, of values near zero", "signs": "agree"}, "in_rev-vdW-DF2": {"move_off_the_site_Å": 0.07, "height_over_the_clean_face's_outermost_atoms_Å": -2.05, "nearest_neighbours_Å": {"Ru": [2.61, 2.61, 2.62, 2.62, 2.63, 2.63, 2.67, 2.67], "Al": [2.98, 2.99, 2.99, 2.99, 3.03, 3.03]}, "bader_charge_e": 1.23, "largest_move_of_a_film_atom_Å": 0.09, "it_and_its_neighbours_Å": "Nb 0.00 0.00 -2.05; Ru 0.51 -1.45 0.06; Ru -0.51 1.45 0.06; Ru 1.51 2.14 -2.09; Ru -1.51 -2.14 -2.09; Ru 2.53 -0.71 -2.10; Ru -2.53 0.71 -2.10; Ru 0.51 -1.43 -4.24; Ru -0.51 1.43 -4.24; Al -1.99 -0.69 0.07; Al 1.99 0.70 0.07; Al -1.00 2.81 -2.11; Al 1.00 -2.81 -2.11; Al 2.00 0.71 -4.22; Al -2.00 -0.71 -4.21"}}, {"site_under_the_outermost_atoms_Å": 4.2, "the_guest_lies": "in the site", "formation_energy_eV": {"rev-vdW-DF2": -0.18, "RPBE": -0.18, "BEEF-vdW": -0.11, "r²SCAN+rVV10": -0.23, "range": "0.12 eV, 69% of their mean size", "signs": "agree"}, "in_rev-vdW-DF2": {"move_off_the_site_Å": 0.01, "height_over_the_clean_face's_outermost_atoms_Å": -4.2, "nearest_neighbours_Å": {"Ru": [2.62, 2.62, 2.63, 2.63, 2.63, 2.63, 2.63, 2.63], "Al": [3.0, 3.0, 3.0, 3.0, 3.01, 3.01]}, "bader_charge_e": 1.22, "largest_move_of_a_film_atom_Å": 0.08, "it_and_its_neighbours_Å": "Nb 0.00 0.00 -4.20; Ru 1.51 2.15 -4.21; Ru -1.51 -2.15 -4.21; Ru -0.51 1.43 -2.06; Ru 0.51 -1.43 -2.06; Ru -2.53 0.72 -4.21; Ru 2.53 -0.72 -4.21; Ru 0.51 -1.43 -6.35; Ru -0.51 1.43 -6.35; Al -2.00 -0.71 -2.09; Al 2.00 0.71 -2.09; Al -1.00 2.83 -4.19; Al 1.00 -2.83 -4.19; Al 2.00 0.71 -6.34; Al -2.00 -0.71 -6.34"}}], "run_times": ["rev-vdW-DF2 single points on a crystal at several volumes in VASP, 3 runs (1 to 2 atoms): 364 to 382 s each on 16 vCPUs (AMD EPYC).", "RPBE single points on a crystal at several volumes in VASP, 3 runs (1 to 2 atoms): 19 to 29 s each on 16 vCPUs (AMD EPYC, Intel Xeon).", "BEEF-vdW single points on a crystal at several volumes in VASP, 3 runs (1 to 2 atoms): 347 to 380 s each on 16 vCPUs (AMD EPYC).", "r²SCAN+rVV10 single points on a crystal at several volumes in VASP, 3 runs (1 to 2 atoms): 96 to 100 s each on 16 vCPUs (AMD EPYC).", "a search with the learned potential PET-MAD, 4 runs (72 atoms): 33 to 52 s each on 16 vCPUs (AMD EPYC, Intel Xeon).", "rev-vdW-DF2 relaxation of a slab in VASP, with the learned potential PET-MAD choosing the steps, 5 runs (72 atoms): 575 to 992 s each on 16 vCPUs (AMD EPYC, Intel Xeon).", "rev-vdW-DF2 single point on a slab in VASP, with Bader's charges by critic2, 4 runs (72 atoms): 677 to 1,392 s each on 16 vCPUs (AMD EPYC, Intel Xeon).", "RPBE, BEEF-vdW and r²SCAN+rVV10 single points on a slab in VASP, 4 runs (72 atoms): 2,503 to 4,324 s each on 16 vCPUs (AMD EPYC, Intel Xeon).", "rev-vdW-DF2 test for spin in VASP, 4 runs (72 atoms): 2,684 to 2,827 s each on 16 vCPUs (AMD EPYC, Intel Xeon)."]}